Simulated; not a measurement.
{"formula": "Ba2Pt4ZnSb3", "space_group": "P-4m2", "property": "optical response and colour of a metal", "method": {"name": "r²SCAN", "program": "dft", "known_error": "In our tests on 21 metals, its reflectance near 633 nm missed the measured one by 4 percentage points in the median, but by 19 to 28 in copper, TiN and AuAl₂, and in an earlier test by 38 in VN."}, "notes": ["The spectrum is that of independent particles, without local fields or spin–orbit coupling. The free electrons' damping isn't calculated, but taken as 0.1 eV. The transitions between bands are smeared by 0.1 eV, and their lifetimes, which would smooth peaks and dips, are left out.", "A reflectance is a flat surface's at normal incidence, and the colour is that of its mirror reflection in daylight. They and ε are means over polarisations. The film is free-standing and has that mean ε, and the sunlight is AM1.5G. The sphere is far smaller than the wavelength, and a value for a range is a mean over photon energy. The dip is the lowest clear local minimum from 390 to 750 nm, and its place is only rough.", "The lowest plasmon is taken as the first energy at which ε₁ rises through zero with an ε₂ under 2, or under 5 if that zero is sharp. The strongest peak of energy loss can lie far higher. Over 8 eV ε₁ often grazes zero, so the plasmon can be many eV wide, and another zero could have counted. Its energy hasn't been tested against measurement."], "values": {"unscreened_plasma_energy_of_free_electrons_eV": 4.07, "least_unscreened_plasma_energy_over_polarisations_eV": 3.27, "polarisation_of_plasmon_and_onset": "across c", "lowest_plasmon_eV": 12.14, "interband_onset_eV": null, "reflectance_percent": {"450 nm": 38, "550 nm": 54, "633 nm": 54, "650 nm": 53}, "permittivity_at_633_nm": {"ε1": 0.78, "ε2": 17}, "dip_in_reflectance": {"wavelength_nm": 710, "reflectance_percent": 50}, "interband_ε2": {"0.5 eV": 40, "0.75 eV": 22, "1 eV": 15, "1.25 eV": 19, "1.5 eV": 18, "2 eV": 17, "3 eV": 8.4, "5 eV": 6.4}, "colour_CIELAB": {"L*": 78, "a*": -2, "b*": 14, "C*": 14}, "sunlight_absorbed_by_an_opaque_piece_percent": 46, "daylight_through_a_10_nm_film_percent": 32, "width_of_hyperbolic_range_eV": 0.0, "absorption_of_a_small_sphere_in_water_um2_per_um3": {"400 to 700 nm": 23, "700 to 1350 nm": 7.6}, "mean_interband_ε2_from_800_to_2500_nm": 20}, "structure": {"cell": {"a": 4.724, "c": 10.5}, "sites": [["Ba", "2g", 0, 0.5, 0.2522], ["Pt", "1a", 0, 0, 0], ["Pt", "1b", 0.5, 0.5, 0], ["Pt", "2g", 0, 0.5, 0.6157], ["Zn", "1c", 0.5, 0.5, 0.5], ["Sb", "1d", 0, 0, 0.5], ["Sb", "2g", 0, 0.5, 0.8749]], "relaxed_in": "r²SCAN", "starting_structure": "a calculated one from the Alexandria database"}, "ground_state": {"method": "r²SCAN", "program": "dft", "energy_above_hull_meV_per_atom": 29, "magnetic_order": "none"}, "notes_on_the_results": {"notes": ["The free electrons' plasma energy is 4.07 eV (4.4 across c and 3.3 along c). The plasmon is given for light polarised across c, where the crystal conducts best. That polarisation's ε₁ first rises through zero at 1.13 eV, but with an ε₂ of 17 that is too damped to count as a plasmon. The lowest zero that is sharp, or has little loss, is the plasmon at 12.14 eV.", "For light polarised across c, the ε₂ of the transitions between bands is already over 1 at 0.3 eV, the lowest energy that is looked at, so no onset is given. A clear window, in which it stays under 1 just above the plasmon, is looked for only where the plasmon lies under 5 eV.", "At 633 nm, by axis, ε is 5.1 + 20i across c and −7.9 + 11i along c. Depending on the polarisation, it reflects 50% across c and 62% along c, a contrast of 12 points.", "The absorption of a small sphere of it in water has no strong, clear peak between 0.5 and 5 eV, but rises to 54 μm² per μm³ by 5 eV. The sphere's plasmon needs ε₁ near −3.5 and a small ε₂.", "From 6.42 eV to 7.64 eV, ε₁ is negative for one polarisation and positive for another, and that is the widest of several such stretches. But to count as hyperbolic it has to be larger in size than ε₂ in both, and no such range is 0.05 eV wide. Within that stretch it comes nearest at 7.45 eV, where ε is −0.65 + 5.4i across c and 0.71 + 5.9i along c."]}, "run_times": {"this_property": ["r²SCAN single point with independent-particle optics (10 atoms, 294 k-points, 147-point k-mesh for the optics, 173 bands, k·p interpolation between the k-points): 73 s on 4 vCPUs (AMD EPYC)."]}}